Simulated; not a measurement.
{"step": "Al(N(CH3)2)3* + TiI4* → Al(N(CH3)2)3I* + TiI3*", "face": "γ-TiAl(110)", "about": "Part of a network of reactions for the thermal atomic layer deposition of TiAl on itself. The slab was cut from the crystal at rev-vdW-DF2's lattice (a = 2.808, c = 4.064 Å), and is 8.4 Å thick, with its lowest 57% of atoms held and Al outermost. Its indices are those of the usual four-atom cell, whose a is √2 times that one. In rev-vdW-DF2 it had the lowest surface energy, by only 1 to 3%, of 8 endings of 5 low-index faces that aren't polar, each in its smallest cell, at chemical potentials midway between those of the film's equilibria with its two neighbouring solids. In rev-vdW-DF2's tests of this slab with Cl, CO and an adatom, a finer k-mesh than the energies' moved an energy of adsorption by up to 0.02 eV (1.3%), a wider cell (where the site was the same) by 0.02 eV (1.4%), and more held layers by 0.09 eV (6.0%), where the percentages are of those energies' mean size. The film is taken to be this form of the crystal, though it may grow in another, or be amorphous. The clean slab has no moment in rev-vdW-DF2, but r²SCAN+rVV10 has a magnetic state that is 5 meV an atom lower, which isn't used.", "method": "Plane-wave PAW DFT in our DFT code. rev-vdW-DF2 made the structures and vibrations, from starts that learned potentials proposed, and r²SCAN+rVV10, optB88-vdW and RPBE are single points on those structures. optB88-vdW is close kin to rev-vdW-DF2, so their agreement shows little, and RPBE has no dispersion, so it binds large fragments too weakly. A star marks what is adsorbed. Each fragment is alone in its cell on a clean face, where a film that grows is crowded and rough. Energies are electronic, with no zero-point energy unless they say so. The slab is Al64Ti48, with its lowest 64 atoms held, in a cell of 1.83 nm² by 30 Å, with a dipole correction. Its k-mesh is 2×2 shifted for structures and 2×2 shifted for energies, which are extrapolated from a Gaussian smearing of 0.2 eV. Each energy had a search for lower electronic states. rev-vdW-DF2's also tested for a magnet, and the other methods have spin only where it found one. Wavenumbers are with the slab held still, so by the reduced mass the stretch of a bond to one of its atoms is too low, by up to about half where that atom is much the lighter. Reactants and products are each at their lowest found, and apart, from runs that aren't among those timed here. For a metal complex that any cycle doses, a whole silane, H2, O2, O3 and N2O, that is only among the forms in which it lands from the gas. Atoms count as bonded within 1.22 times the sum of their covalent radii plus 0.1 Å, and hollows of different stacking aren't told apart.", "search": "The learned potential PET-MAD began 18 scans and 40 guesses with the bonds half made, and refined the lowest, which it also tried at 24 other places. Another learned potential climbed from 32 copies of the lowest tops. DFT tried 2 of the lowest paths, and a lower one may exist. Moves between sites and conformers are taken to be faster than the step. One calculator jumped between all these structures, which is the likely cause of any warning on its trajectory's energy.", "known_errors": ["Against 15 barriers of small molecules on Ru, Rh, Ir and NiAl, derived from measurements (three are those of functionals that match molecular beams, one of them RPBE), the mean absolute error was 0.41 eV (46% of the mean size) in rev-vdW-DF2, 0.50 (55%) in r²SCAN+rVV10, 0.35 (39%) in optB88-vdW and 0.16 (18%) in RPBE. On average rev-vdW-DF2 put the 7 from the gas 0.56 eV (77%) too low, the 5 splittings on the surface 0.29 eV (31%) too low and the 3 recombinations 0.28 eV (22%) too high. In rev-vdW-DF2, 29 differences between them of over 0.2 eV (0.87 on average) were 58% off, and 86% had the right sign. So rev-vdW-DF2 missed our pass mark (0.2 eV and 25%, with differences under 50% off and 85% right in sign). RPBE met it. Trends between faces are barely tested. No measured case had a halogen, a precursor or a large ligand, or was on Mo or a silicide.", "In all 26 whole reactions that were checked against tabulated enthalpies (of metal halides, carbonyls and RuO₄), all four methods put the way from the gaseous precursor to the film too far uphill, by a mean 1.6 to 1.9 eV a molecule (47% to 57% of the mean size). Their spread doesn't show this error, and how it's shared among the steps is unknown.", "A random 162 steps were searched again on PET-MAD alone, about three times as hard and from another seed. In rev-vdW-DF2 its top was over 0.1 eV lower (about 14% of a typical barrier) in 24, and that much higher in 11. Only 10 of the lower ones were converged saddles that lead to the products, and those were at most 0.5 eV lower.", "As a test of the program alone, VASP made r²SCAN+rVV10 single points on the same structures for 1099 steps of smaller fragments without spin. Its barriers differed from our DFT code's by a mean 0.004 eV (0.6% of their mean size), and by at most 0.03."], "outcome": "The top is a saddle that was converged on DFT's forces, with a negative curvature along its mode. DFT relaxations from its two sides gave the structures before and after it. Those could stop at 0.05 eV/Å, so either may be a shelf and no true minimum.", "top_above_the_reactants_eV": {"rev-vdW-DF2": -0.6, "r²SCAN+rVV10": -0.69, "optB88-vdW": -0.55, "RPBE": 0.01, "range": "0.70 eV, 151% of their mean size (0.14 eV without RPBE)"}, "reaction_energy_eV": {"rev-vdW-DF2": -1.31, "r²SCAN+rVV10": -1.45, "optB88-vdW": -1.25, "RPBE": -0.75, "range": "0.70 eV, 59% of their mean size (0.20 eV without RPBE)", "signs": "agree"}, "rates": {"about": "By transition-state theory, at kT/h over the highest in free energy of the top and the two sides, with no tunnelling, diffusion or count of equivalent paths. Where two fragments meet, a constant is per site, and is to be multiplied by both coverages. The adsorbate's atoms vibrate harmonically on a rigid slab, with imaginary modes and those under 50 cm⁻¹ raised to that, which understates the entropy of what is loosely bound.", "°C": [200, 300, 400], "forward": {"rev-vdW-DF2_zero_point_change_to_the_top_eV": 0.02, "rev-vdW-DF2_prefactor_over_the_top_at_300_°C_per_s": "3.9e+11", "log10_rate_constant_per_s": {"rev-vdW-DF2": [13.0, 13.1, 13.1], "r²SCAN+rVV10": [13.0, 13.1, 13.1], "optB88-vdW": [13.0, 13.1, 13.1], "RPBE": [11.3, 11.3, 11.4], "range": [1.7, 1.8, 1.7], "range_without_RPBE": [0.0, 0.0, 0.0]}}, "backward": {"rev-vdW-DF2_zero_point_change_to_the_top_eV": -0.04, "rev-vdW-DF2_prefactor_over_the_top_at_300_°C_per_s": "8.3e+12", "log10_rate_constant_per_s": {"rev-vdW-DF2": [1.0, 3.4, 5.1], "r²SCAN+rVV10": [-0.5, 2.2, 4.1], "optB88-vdW": [1.6, 3.9, 5.6], "RPBE": [5.2, 6.6, 7.6], "range": [5.7, 4.4, 3.5], "range_without_RPBE": [2.1, 1.7, 1.5]}}}, "in_rev-vdW-DF2": {"apart": {"Al(N(CH3)2)3*": "Al to 4 Al and 1 Ti; N to 1 Al (×2)", "TiI4*": "I to 1 Al (×3)", "Al(N(CH3)2)3I*": "Al to 1 Al; N to 1 Al (×3)", "TiI3*": "Ti to 4 Al and 1 Ti; I to 1 Al (×3)"}, "along_the_path": {"before": {"eV_against_the_top_on_the_structures_mesh": -0.21, "parting_Ti29–I32_Å": 2.7, "forming_Al1–I32_Å": 3.93, "bonded": "Al to 2 Al; N to 1 Al (×2); Ti to 4 Al and 1 Ti; I to 1 Al (×4)"}, "top": {"eV_against_the_top_on_the_structures_mesh": 0.0, "parting_Ti29–I32_Å": 2.94, "forming_Al1–I32_Å": 3.37, "bonded": "Al to 2 Al; N to 1 Al (×2); Ti to 4 Al and 1 Ti; I to 1 Al (×4)"}, "after": {"eV_against_the_top_on_the_structures_mesh": -0.48, "parting_Ti29–I32_Å": 4.39, "forming_Al1–I32_Å": 2.65, "bonded": "N to 1 Al (×2); Ti to 4 Al and 1 Ti; I to 1 Al (×4)"}}, "at_the_top": {"bonds_to_the_slab_Å": {"Al1–Al(s)": [3.09, 3.14], "N6–Al(s)": [2.1], "N24–Al(s)": [2.04], "Ti29–Ti(s)": [2.79], "Ti29–Al(s)": [2.97, 2.98, 2.99, 3.0], "I30–Al(s)": [2.77], "I31–Al(s)": [2.75], "I32–Al(s)": [2.8], "I33–Al(s)": [2.76]}, "own_bonds_Å": {"Al1–N6": 1.91, "C2–N6": 1.49, "N6–C7": 1.49, "Al1–N15": 1.81, "C11–N15": 1.46, "N15–C16": 1.46, "Al1–N24": 1.92, "C20–N24": 1.49, "N24–C25": 1.49, "Ti29–I30": 2.9, "Ti29–I31": 2.89, "Ti29–I32": 2.94, "Ti29–I33": 2.9}, "bader_charge_e": -1.9, "bader_charges_e": {"Al1": 2.23, "C2": 0.28, "N6": -1.53, "C7": 0.27, "C11": 0.34, "N15": -1.39, "C16": 0.35, "C20": 0.27, "N24": -1.53, "C25": 0.27, "Ti29": 1.07, "I30": -0.65, "I31": -0.65, "I32": -0.66, "I33": -0.64}, "work_function_eV": {"clean": 4.27, "with_it": 3.91}, "d_band_centre_of_the_bonded_atoms_when_clean_eV": 1.13, "moment_of_the_cell_μB": 0.37, "largest_move_of_a_slab_atom_Å": 0.25, "wavenumbers_cm-1": "24i 24 29 40 57 64 69 73 75 77 81 84 87 91 94 98 106 121 139 145 167 174 182 188 193 195 205 209 219 225 234 252 259 274 278 321 340 354 376 401 438 463 527 591 630 870 873 969 999 1003 1049 1062 1065 1077 1078 1083 1118 1128 1133 1137 1196 1199 1249 1375 1379 1393 1401 1404 1406 1411 1420 1422 1424 1430 1436 1440 1447 1449 1453 1455 1470 2850 2864 2868 2879 2894 2904 2904 2907 2955 2962 2963 2969 3002 3019 3021 3022 3027 3036", "structure_Å": "Al1 0.00 0.00 2.83; C2 -0.08 2.89 2.86; H3 -0.08 2.92 3.96; H4 -0.60 3.79 2.48; H5 0.95 2.94 2.49; N6 -0.77 1.68 2.34; C7 -2.19 1.74 2.75; H8 -2.63 2.71 2.42; H9 -2.77 0.94 2.27; H10 -2.31 1.68 3.84; C11 0.00 -1.80 5.11; H12 0.34 -2.52 4.35; H13 -0.97 -2.18 5.49; H14 0.71 -1.83 5.95; N15 -0.13 -0.45 4.58; C16 -0.77 0.39 5.57; H17 -0.77 1.45 5.28; H18 -0.23 0.32 6.53; H19 -1.82 0.09 5.77; C20 2.73 0.73 2.85; H21 3.77 0.47 2.58; H22 2.64 0.74 3.95; H23 2.53 1.73 2.45; N24 1.81 -0.28 2.25; C25 2.28 -1.61 2.71; H26 1.64 -2.41 2.31; H27 3.31 -1.79 2.35; H28 2.31 -1.65 3.81; Ti29 -5.26 -2.60 1.63; I30 -5.78 0.01 2.79; I31 -7.83 -3.17 2.82; I32 -2.62 -2.12 2.82; I33 -4.69 -5.22 2.73; Al(s) -0.63 1.58 0.24; Al(s) 1.72 -0.14 0.21; Ti(s) -5.27 -2.58 -1.15; Al(s) -7.66 -3.49 0.09; Al(s) -5.18 -0.04 0.08; Al(s) -5.41 -5.12 0.07; Al(s) -2.90 -1.65 0.08"}}, "notes": ["TiI4* is taken as it lands from the gas, with no full bond from its Ti to the slab. A form with one may be much lower, and may be the one in which it lands on another face.", "Whatever has over nine atoms other than H is in a wider cell than the rest. Each energy is taken against its own cell's clean slab.", "In rev-vdW-DF2, r²SCAN+rVV10, optB88-vdW the top lies below the reactants or the products, so the barrier is only the rise to the higher of those."], "doubts": ["Some of these results are doubtful; see the notes after them."], "notes_on_the_results": {"doubts": ["TiI4* has a moment, but r²SCAN+rVV10 would make the whole slab a magnet. So that method ran without spin, and its energy includes rev-vdW-DF2's change with spin, of -0.06 eV.", "TiI4* has a moment in RPBE that differs from rev-vdW-DF2's by over 2 μB, so that energy may include the slab's own magnetism.", "The top has a moment, but r²SCAN+rVV10 would make the whole slab a magnet. So that method ran without spin, and its energy includes rev-vdW-DF2's change with spin, of -0.00 eV.", "The top has a moment in RPBE that differs from rev-vdW-DF2's by over 2 μB, so that energy may include the slab's own magnetism.", "The top had the program's warning on its electronic state: unconfirmed state.", "The minimum just before the top, with the reactants side by side, lies 0.81 eV below them apart, so the barrier from there is that much higher."]}, "run_times": ["a search for a fragment's poses with the learned potential PET-MAD (140 atoms): 1,381 s on 16 vCPUs (AMD EPYC).", "a search for a step's saddles with the learned potential PET-MAD (145 atoms): 3,060 s on 16 vCPUs (AMD EPYC).", "rev-vdW-DF2 search for a saddle and its ends in our DFT code, with the learned potential PET-MAD choosing the steps (145 atoms): 23,768 s on 16 vCPUs (Intel Xeon).", "rev-vdW-DF2 relaxation of a slab in our DFT code (112 atoms): 58 s on 16 vCPUs (AMD EPYC).", "rev-vdW-DF2 single point on a slab in our DFT code, with a search for lower electronic states, 4 runs (112 to 145 atoms): 33 to 784 s each on 16 vCPUs (AMD EPYC).", "r²SCAN+rVV10 single point on a slab in our DFT code, with a search for lower electronic states, 2 runs (112 to 145 atoms): 129 to 398 s each on 16 vCPUs (AMD EPYC, Intel Xeon).", "optB88-vdW single point on a slab in our DFT code, with a search for lower electronic states, 2 runs (112 to 145 atoms): 51 to 979 s each on 16 vCPUs (AMD EPYC).", "RPBE single point on a slab in our DFT code, with a search for lower electronic states, 2 runs (112 to 145 atoms): 94 to 829 s each on 16 vCPUs (AMD EPYC, Intel Xeon).", "searches for saddles and their ends with a learned potential, and not DFT (145 atoms): 32 s on one shared H100.", "rev-vdW-DF2 force constants of an adsorbate by finite differences in our DFT code, 6 runs (145 atoms): 1,431 to 2,407 s each on 16 vCPUs (AMD EPYC)."]}